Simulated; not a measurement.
{"formula": "Y2Ru2Ga", "space_group": "Immm", "property": "electric field gradients and quadrupole couplings", "method": {"name": "r²SCAN", "program": "dft", "known_error": "In our tests on 74 crystals, 83 quadrupole couplings of various elements lay typically 10% from the measured ones, and within 25% four times in five, though small ones can be far off."}, "notes": ["The gradients are for atoms at rest. Vzz is the tensor's principal value of largest size. A coupling is the size of eQVzz/h, for the isotope's tabulated quadrupole moment Q (Stone, IAEA, INDC(NDS)-0833, 2021)."], "caution": "Some of these results are doubtful; see the notes after them.", "values": {"sites": {"Y": {"Vzz_1e21_V_per_m2": -7.79, "asymmetry": 0.38}, "Ru": {"Vzz_1e21_V_per_m2": -8.08, "asymmetry": 0.21, "isotope": "101Ru", "quadrupole_coupling_size_MHz": 89.9, "highest_NQR_line_MHz": 26.7}, "Ga": {"Vzz_1e21_V_per_m2": 12.2, "asymmetry": 0.54, "Vzz_axis": "along c", "isotope": "69Ga", "quadrupole_coupling_size_MHz": 50.3, "highest_NQR_line_MHz": 26.3}}}, "structure": {"cell": {"a": 4.156, "b": 5.687, "c": 8.454}, "sites": [["Y", "4i", 0, 0, 0.2926], ["Ru", "4g", 0, 0.2783, 0], ["Ga", "2b", 0, 0.5, 0.5]], "relaxed_in": "r²SCAN", "starting_structure": "a calculated one from the Open Quantum Materials Database"}, "ground_state": {"method": "r²SCAN", "program": "dft", "energy_above_hull_meV_per_atom": 8, "magnetic_order": "none"}, "notes_on_the_results": {"notes": ["By Löwdin's projections, Ga's p orbital along the axis of Vzz holds 0.69 electrons, and the two across it 0.83 each on average. These counts move charge from anions to cations, so they compare only between sites with like neighbours, and to about 0.03 electron. In our tests an imbalance of under 0.2 electron followed the gradient poorly.", "At Y and Ru, a coarser mesh of k-points may change the gradient by up to a quarter, or by 0.04 × 10²¹ V/m² where it is small."]}, "run_times": {"this_property": ["r²SCAN single point with electric field gradients (5 atoms, 4,000 k-points): 14 s on 16 vCPUs (AMD EPYC).", "r²SCAN single point with electric field gradients (5 atoms, 1,944 k-points): 25 s on 4 vCPUs (AMD EPYC).", "r²SCAN single point (5 atoms, 864 k-points): 28 s on 4 vCPUs (AMD EPYC).", "Together these used 7.3 vCPU-minutes."]}}